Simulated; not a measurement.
{"formula": "CoNi5Pt6", "space_group": "Cmmm", "property": "magnetocrystalline anisotropy and orbital moments", "method": {"name": "r²SCAN with spin–orbit coupling, in the projected form, by second variation, summed by tetrahedra", "program": "dft", "known_error": "On 20 ferromagnetic metals in our tests, given their measured structures and orders, it had the measured easy direction for 16 and the anisotropy constant within a factor of two for 10, but another order can reverse its sign. r²SCAN has no unique form for spins that can tilt. On 60 random magnets with small cells, in the DFT code but with smearing, older PAW data and coarser k-meshes, the spin–orbit part in its multicollinear form, which we trust less, differed from the projected form's by a median of 21%, and had the other sign for 6. In the projected form, second variation came within 10% of self-consistent runs for 56 of the 58 of those that had both."}, "notes": ["With so heavy an element, second variation can be a third off a self-consistent result.", "The anisotropy is for 0 K, and includes the dipolar energy. We haven't tested the orbital moments against measurements.", "An element's sites are numbered as they come in the structure.", "The remaining notes are on the crystal's structure and ground state.", "r²SCAN can give a metal moments that are too large, or that the real one lacks, and can choose the wrong order."], "caution": "Some of these results are doubtful; see the notes after them.", "structure": {"cell": {"a": 3.841, "b": 11.526, "c": 7.145}, "sites": [["Co", "2a", 0, 0, 0], ["Ni", "2d", 0, 0, 0.5], ["Ni", "4i", 0, 0.3342, 0], ["Ni", "4j", 0, 0.3333, 0.5], ["Pt", "4l", 0, 0.5, 0.2505], ["Pt", "8n", 0, 0.1673, 0.2501]], "relaxed_in": "r²SCAN", "starting_structure": "a calculated one from the Alexandria database"}, "values": {"anisotropy_constant_MJ_per_m3": 0.3, "anisotropy_energy_meV_per_magnetic_atom": 0.05, "easy_axis": "a", "hard_axis": "c", "direction_is_clear_of_the_k_point_error": false, "spin_magnetisation_T": 0.67, "orbital_moments_μB": {"spins along a": {"Co": 0.067, "Ni1": 0.018, "Ni2": 0.013, "Ni3": 0.016, "Pt1": 0.114, "Pt2": 0.117}, "spins along b": {"Co": 0.074, "Ni1": 0.02, "Ni2": 0.012, "Ni3": 0.015, "Pt1": 0.117, "Pt2": 0.114}}}, "ground_state": {"method": "r²SCAN", "program": "dft", "energy_above_hull_meV_per_atom": 0, "magnetic_order": "ferromagnetic"}, "notes_on_the_results": {"notes": ["Spin–orbit coupling is added to the collinear state by second variation. In r²SCAN the spin moments within atomic spheres are Co 2.28, Ni1 1.00, Ni2 0.98, Ni3 0.99, Pt1 0.41, Pt2 0.41 μB. The magnetic atoms are taken to be those of Co, Ni1, Ni2 and Ni3.", "The easiest direction comes out as a. Spins along b cost 0.050 meV per magnetic atom more, and along c, the hardest, 0.180. The barrier between the first two is K = 0.303 MJ/m³, to within about 0.266 from the k-points and how they are summed. K is too near its error, so which direction is easier isn't settled.", "In meV per magnetic atom, the energy along b less that along a is made of +0.038 from spin–orbit coupling in second variation with smearing, +0.011 from removing the smearing and +0.001 from the dipolar fields between the atoms (without a sample's shape). Half the change in each element's spin–orbit energy is Co −0.020, Ni +0.011, Pt +0.034. That splits what two elements cause together equally between them, and would add up to the first part if second order were exact.", "Orbital moments are means over a site's atoms, projected on orthogonalised (Löwdin) atomic orbitals, in second variation, and positive where parallel to the atom's spin.", "The anisotropy field 2|K|/M would be 1.13 T and the hardness 0.91, but no field, magnetic hardness or energy product is given as a value, since K's sign isn't settled.", "The dipolar part is summed over the spin density of the run without spin–orbit coupling. It leaves out each atom's field on itself, taking an atom to be all the points that lie nearest to it.", "In its projected form, r²SCAN sees the spin density only along the direction that is being tested, so a tilt of the spins away from that direction has no exchange field.", "The finest k-mesh has 8,100 points. The directions' energies are summed on it by tetrahedra, which have no smearing but converge more slowly with the k-mesh. The density, the spin and orbital moments and the elements' shares have a Gaussian smearing of 0.1 eV. The PAW data and the cutoff, of 627 eV, are the defaults of the DFT code."]}, "run_times": {"this_property": ["r²SCAN single point (12 atoms, 300 k-points, spin-polarised): 52 s on 8 vCPUs (Intel Xeon).", "NumPy and SciPy, dipolar sum over the spin density: 7 s on 8 vCPUs (Intel Xeon).", "r²SCAN single point with force-theorem magnetic anisotropy, continued from the converged state, 2 runs (12 atoms, 300 k-points, spin-polarised): 8.4 min (2,400-point k-mesh for the non-self-consistent bands) and 17 min (8,100-point k-mesh for the non-self-consistent bands) on 8 vCPUs (Intel Xeon).", "Together these used 3.6 vCPU-hours."]}}